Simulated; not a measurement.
{"formula": "YZn3Ga2", "space_group": "C2/m", "property": "optical response and colour of a metal", "method": {"name": "r²SCAN", "program": "dft", "known_error": "In our tests on 21 metals, its reflectance near 633 nm missed the measured one by 4 percentage points in the median, but by 19 to 28 in copper, TiN and AuAl₂, and in an earlier test by 38 in VN."}, "notes": ["The spectrum is that of independent particles, without local fields or spin–orbit coupling. The free electrons' damping isn't calculated, but taken as 0.1 eV. The transitions between bands are smeared by 0.1 eV, and their lifetimes, which would smooth peaks and dips, are left out.", "A reflectance is a flat surface's at normal incidence, and the colour is that of its mirror reflection in daylight. They and ε are means over polarisations. The film is free-standing and has that mean ε, and the sunlight is AM1.5G. The sphere is far smaller than the wavelength, and a value for a range is a mean over photon energy.", "The lowest plasmon is taken as the first energy at which ε₁ rises through zero with an ε₂ under 2, or under 5 if that zero is sharp. The strongest peak of energy loss can lie far higher. Over 8 eV ε₁ often grazes zero, so the plasmon can be many eV wide, and another zero could have counted. Its energy hasn't been tested against measurement."], "values": {"unscreened_plasma_energy_of_free_electrons_eV": 4.2, "least_unscreened_plasma_energy_over_polarisations_eV": 3.76, "polarisation_of_plasmon_and_onset": "in the direction in which the crystal conducts best", "lowest_plasmon_eV": 13.57, "interband_onset_eV": null, "reflectance_percent": {"450 nm": 59, "550 nm": 58, "633 nm": 59, "650 nm": 59}, "permittivity_at_633_nm": {"ε1": 1.0, "ε2": 29}, "interband_ε2": {"0.5 eV": 45, "0.75 eV": 40, "1 eV": 33, "1.25 eV": 34, "1.5 eV": 34, "2 eV": 29, "3 eV": 23, "5 eV": 7.1}, "colour_CIELAB": {"L*": 81, "a*": 2, "b*": -1, "C*": 2}, "sunlight_absorbed_by_an_opaque_piece_percent": 40, "daylight_through_a_10_nm_film_percent": 16, "width_of_hyperbolic_range_eV": 0.0, "absorption_of_a_small_sphere_in_water_um2_per_um3": {"400 to 700 nm": 10, "700 to 1350 nm": 4.0}, "mean_interband_ε2_from_800_to_2500_nm": 37}, "structure": {"cell": {"a": 15.124, "b": 4.12, "c": 7.527, "beta": 115.87}, "sites": [["Y", "4i", 0.1473, 0, 0.0735], ["Zn", "4i", 0.0349, 0, 0.3725], ["Zn", "4i", 0.3132, 0, 0.5413], ["Zn", "4i", 0.3926, 0, 0.2899], ["Ga", "4i", 0.1992, 0, 0.7089], ["Ga", "4i", 0.4798, 0, 0.8279]], "relaxed_in": "r²SCAN", "starting_structure": "a calculated one from the Alexandria database"}, "ground_state": {"method": "r²SCAN", "program": "dft", "energy_above_hull_meV_per_atom": 60, "magnetic_order": "none"}, "notes_on_the_results": {"notes": ["The free electrons' plasma energy is 4.20 eV (4.6 at 20° from a, 4.2 along b and 3.8 at 46° from c). The plasmon is given for light polarised in the direction in which the crystal conducts best. That polarisation's ε₁ first rises through zero at 0.77 eV, but with an ε₂ of 39 that is too damped to count as a plasmon. The lowest zero that is sharp, or has little loss, is the plasmon at 13.57 eV.", "For light polarised in the direction in which the crystal conducts best, the ε₂ of the transitions between bands is already over 1 at 0.3 eV, the lowest energy that is looked at, so no onset is given. A clear window, in which it stays under 1 just above the plasmon, is looked for only where the plasmon lies under 5 eV.", "At 633 nm, by axis, ε is −2.4 + 32i at 14° from a, 1.2 + 30i along b and 4.3 + 26i at 12° from c. Depending on the polarisation, the reflectance runs from 56 to 62%, a contrast of 7 points by the unrounded values.", "The absorption of a small sphere of it in water has no strong, clear peak between 0.5 and 5 eV, but rises to 58 μm² per μm³ by 5 eV. The sphere's plasmon needs ε₁ near −3.5 and a small ε₂.", "From 1.67 eV to 2.89 eV, ε₁ is negative for one polarisation and positive for another, and that is the widest of several such stretches. But to count as hyperbolic it has to be larger in size than ε₂ in both, and no such range is 0.05 eV wide. Within that stretch it comes nearest at 2.68 eV, where ε is −6.5 + 24i nearly perpendicular to the bc plane and 4.0 + 25i along b."]}, "run_times": {"this_property": ["r²SCAN single point with independent-particle optics (12 atoms, 288 k-points, 144-point k-mesh for the optics, 147 bands, k·p interpolation between the k-points): 50 s on 16 vCPUs (AMD EPYC)."]}}